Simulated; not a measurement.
{"material": "amorphous Al₀.₉La₀.₁O₁.₅ on monolayer MoS₂", "family": "amorphous insulators on monolayer channels", "design": {"channel": "MoS2", "host": "Al", "guest": "La", "share": 0.1, "nitrogen": 0}, "what": "one cell of amorphous Al₀.₉La₀.₁O₁.₅", "formula": "Al43La5O72", "method": "Quenched from the melt with the learned potential PET-MAD, which also gave the vibrations, and relaxed with its cell in r²SCAN (our DFT code). The gap with vibrations is from one snapshot, so its difference from the gap at rest is noisy. A gap is at Γ. It passes over one filled level for every 20 anions, and up to as many empty ones that are spread over fewer than ten atoms. Our DFT code is version 0.2.0, and VASP is version 6.6.1, in our patched build r10. PET-MAD gives forces in two ways, as the gradient of its energy and by a quicker direct prediction, which needn't agree with it. This cell was quenched with the gradient, and the glasses in the method's own check against measurements with the direct forces. The optical permittivity is from r²SCAN in VASP.", "check_against_measurements": {"summary": "This method failed its check, against 20 barriers for holes by photoemission on MoS₂ and WS₂ of one or more layers. A change of insulator was 1.31 eV off (root mean square), where 0.5 was allowed and predicting no change gives 1.28. The values were 1.0 eV off, and the worst, one each of TiO₂ and ZnO, 2.5 eV. Three changes of channel on silica were 0.95 eV off, against 0.57. Six conduction edges by internal photoemission were from 0.4 eV too low to 1.4 eV too high. These figures are from before hydrogen was tethered to the anions in the melt. The channel's gap, which the barrier for electrons subtracts, is unchecked, as are the density, the permittivity and the bonds.", "properties": {}}, "caveats": ["By our own rule, a cell is partly crystallised if its cations' strongest Bragg peak is over half a perfect crystal's. Glassy ones have 0.15 to 0.4 of it, and some lie between.", "The hybrid's gaps of these glasses can miss those of real films by about 2 eV either way. Silica's is 9.9 eV against a measured 8.9 (Afanas'ev and Stesmans, 2000)."], "quench_ps": 13.8, "partly_crystallised": false, "density_g_cm3": 3.591, "optical_permittivity_zz": 2.949, "gap_ev": {"r2scan": 4.374, "hse06": 5.462, "dielectric_dependent_pbe0": 7.086, "dielectric_dependent_pbe0_with_vibrations": 6.682}, "cations": {"Al": {"anions_around": 4.558, "median_bond_angstrom": 1.809}, "La": {"anions_around": 7.2, "median_bond_angstrom": 2.521}}, "largest_force_left_ev_angstrom": 0.019, "structure_from_learned_potential": {"lattice_angstrom": [[11.192, 0.0, 0.0], [0.0, 11.192, 0.0], [0.0, 0.0, 11.192]], "sites_fractional": [["O", 0.8553, 0.5564, 0.8246], ["O", 0.6758, 0.8994, 0.1658], ["O", 0.8389, 0.0831, 0.8897], ["O", 0.9283, 0.755, 0.7459], ["O", 0.71, 0.3953, 0.0355], ["O", 0.1681, 0.1539, 0.9312], ["O", 0.3019, 0.0022, 0.5159], ["Al", 0.2145, 0.8715, 0.5554], ["La", 0.4508, 0.1223, 0.6566], ["O", 0.3856, 0.9918, 0.0914], ["O", 0.64, 0.7212, 0.3882], ["O", 0.0931, 0.1865, 0.1513], ["O", 0.8403, 0.3191, 0.6782], ["O", 0.9264, 0.3376, 0.9296], ["Al", 0.279, 0.8711, 0.0848], ["O", 0.1378, 0.9299, 0.1199], ["Al", 0.6459, 0.2458, 0.0737], ["Al", 0.0659, 0.7989, 0.8036], ["La", 0.9813, 0.7064, 0.2218], ["La", 0.0856, 0.4054, 0.5181], ["O", 0.4978, 0.4999, 0.9336], ["Al", 0.5532, 0.983, 0.0976], ["Al", 0.6173, 0.3925, 0.902], ["Al", 0.9434, 0.9562, 0.4503], ["Al", 0.6796, 0.0965, 0.8576], ["La", 0.548, 0.6937, 0.6055], ["Al", 0.5591, 0.8617, 0.8407], ["O", 0.1824, 0.8109, 0.4119], ["O", 0.1127, 0.3954, 0.0768], ["Al", 0.1546, 0.2093, 0.7797], ["Al", 0.1883, 0.2657, 0.0355], ["Al", 0.2921, 0.3738, 0.2513], ["O", 0.1621, 0.3588, 0.734], ["O", 0.6765, 0.2487, 0.2264], ["Al", 0.7109, 0.7805, 0.0596], ["La", 0.0604, 0.5109, 0.9023], ["Al", 0.1959, 0.005, 0.8754], ["O", 0.9023, 0.8768, 0.3164], ["O", 0.351, 0.4805, 0.1483], ["O", 0.5134, 0.0879, 0.233], ["Al", 0.0202, 0.1109, 0.605], ["O", 0.8908, 0.3457, 0.1957], ["Al", 0.0449, 0.3287, 0.2022], ["O", 0.9414, 0.5556, 0.0677], ["O", 0.1362, 0.7029, 0.9054], ["Al", 0.3916, 0.493, 0.444], ["O", 0.6396, 0.4631, 0.7517], ["O", 0.0473, 0.9413, 0.8738], ["O", 0.0448, 0.0475, 0.3451], ["Al", 0.367, 0.1178, 0.1827], ["Al", 0.4055, 0.0204, 0.3935], ["O", 0.4139, 0.3403, 0.7125], ["Al", 0.8008, 0.9606, 0.2345], ["Al", 0.3011, 0.4237, 0.7767], ["O", 0.9066, 0.0113, 0.1219], ["O", 0.4601, 0.7447, 0.8055], ["O", 0.5456, 0.0143, 0.8146], ["O", 0.6988, 0.2542, 0.8579], ["Al", 0.6135, 0.8756, 0.3962], ["O", 0.3681, 0.679, 0.0085], ["O", 0.2841, 0.5828, 0.7668], ["Al", 0.0531, 0.0398, 0.188], ["Al", 0.1744, 0.0769, 0.432], ["O", 0.3426, 0.7427, 0.5496], ["O", 0.8011, 0.5783, 0.5898], ["O", 0.6407, 0.0931, 0.0217], ["O", 0.7187, 0.498, 0.3248], ["Al", 0.405, 0.4018, 0.021], ["Al", 0.6612, 0.6327, 0.2595], ["O", 0.8398, 0.8271, 0.9671], ["O", 0.4539, 0.8752, 0.3622], ["O", 0.6955, 0.815, 0.7581], ["O", 0.0781, 0.9698, 0.5534], ["O", 0.8629, 0.8516, 0.5529], ["Al", 0.3871, 0.6342, 0.173], ["O", 0.2821, 0.3712, 0.9273], ["O", 0.1448, 0.3801, 0.3108], ["Al", 0.826, 0.5376, 0.4364], ["O", 0.5175, 0.4997, 0.5389], ["Al", 0.7425, 0.9186, 0.6374], ["O", 0.0056, 0.1717, 0.7465], ["O", 0.3018, 0.7666, 0.2041], ["Al", 0.8626, 0.4197, 0.0538], ["O", 0.8968, 0.3993, 0.4254], ["O", 0.2816, 0.8813, 0.9205], ["O", 0.78, 0.6972, 0.1783], ["Al", 0.6224, 0.15, 0.3464], ["O", 0.727, 0.2399, 0.4313], ["Al", 0.8044, 0.7123, 0.8459], ["O", 0.2853, 0.0881, 0.3128], ["O", 0.389, 0.6159, 0.3412], ["Al", 0.7813, 0.3406, 0.3179], ["O", 0.7047, 0.0068, 0.3551], ["Al", 0.7936, 0.4708, 0.711], ["O", 0.8867, 0.0954, 0.528], ["O", 0.244, 0.0825, 0.7425], ["O", 0.547, 0.6435, 0.1466], ["O", 0.0658, 0.6128, 0.6129], ["O", 0.3175, 0.2585, 0.1351], ["O", 0.7304, 0.0691, 0.6885], ["O", 0.6091, 0.2531, 0.622], ["Al", 0.9136, 0.9692, 0.9634], ["Al", 0.546, 0.3894, 0.6455], ["Al", 0.2259, 0.6417, 0.6232], ["Al", 0.3002, 0.7219, 0.8681], ["O", 0.13, 0.1959, 0.5277], ["Al", 0.7576, 0.1988, 0.5833], ["O", 0.9316, 0.6505, 0.4164], ["O", 0.186, 0.8, 0.697], ["Al", 0.328, 0.7626, 0.3709], ["O", 0.3856, 0.3588, 0.37], ["O", 0.2654, 0.5123, 0.5361], ["O", 0.61, 0.8905, 0.5542], ["Al", 0.9289, 0.6977, 0.5839], ["Al", 0.8695, 0.2349, 0.8255], ["O", 0.5655, 0.8502, 0.9963], ["O", 0.5102, 0.1131, 0.457], ["Al", 0.5244, 0.6509, 0.9753], ["O", 0.5147, 0.2929, 0.001], ["O", 0.6798, 0.6687, 0.9438]]}, "structure_after_r2scan": {"lattice_angstrom": [[11.369, 0.092, 0.323], [0.092, 10.873, -0.076], [0.323, -0.076, 11.257]], "sites_fractional": [["O", 0.8498, 0.5495, 0.8149], ["O", 0.6776, 0.9067, 0.1584], ["O", 0.8329, 0.085, 0.8996], ["O", 0.9326, 0.7556, 0.7505], ["O", 0.7089, 0.4023, 0.0391], ["O", 0.1846, 0.156, 0.9076], ["O", 0.2888, 0.0142, 0.4994], ["Al", 0.1999, 0.9101, 0.5877], ["La", 0.4522, 0.1016, 0.6535], ["O", 0.3872, 0.9853, 0.0937], ["O", 0.6432, 0.7276, 0.3983], ["O", 0.0984, 0.1727, 0.1373], ["O", 0.8396, 0.3133, 0.6684], ["O", 0.9231, 0.3343, 0.9226], ["Al", 0.2874, 0.854, 0.0911], ["O", 0.1361, 0.8969, 0.1278], ["Al", 0.6397, 0.2546, 0.0779], ["Al", 0.0649, 0.7933, 0.8121], ["La", 0.9797, 0.7015, 0.1998], ["La", 0.0856, 0.4237, 0.505], ["O", 0.4958, 0.5152, 0.937], ["Al", 0.5522, 0.9833, 0.1003], ["Al", 0.62, 0.4069, 0.9076], ["Al", 0.9422, 0.9507, 0.4464], ["Al", 0.6785, 0.1021, 0.8599], ["La", 0.5651, 0.6752, 0.6146], ["Al", 0.5631, 0.8625, 0.8425], ["O", 0.2069, 0.7807, 0.4815], ["O", 0.1025, 0.391, 0.0624], ["Al", 0.1493, 0.1971, 0.7582], ["Al", 0.1943, 0.2677, 0.0187], ["Al", 0.2877, 0.3765, 0.2455], ["O", 0.1641, 0.3535, 0.7298], ["O", 0.6733, 0.253, 0.2277], ["Al", 0.7096, 0.7743, 0.0618], ["La", 0.0532, 0.5052, 0.8828], ["Al", 0.1921, 0.996, 0.8695], ["O", 0.8971, 0.8741, 0.3169], ["O", 0.344, 0.4926, 0.1496], ["O", 0.5042, 0.0923, 0.2351], ["Al", 0.9998, 0.1209, 0.5943], ["O", 0.8897, 0.3384, 0.1885], ["Al", 0.0429, 0.3203, 0.1905], ["O", 0.9338, 0.5571, 0.0567], ["O", 0.1345, 0.6977, 0.9125], ["Al", 0.3993, 0.4846, 0.4446], ["O", 0.6345, 0.4632, 0.7444], ["O", 0.045, 0.9403, 0.8853], ["O", 0.0527, 0.0348, 0.3409], ["Al", 0.3656, 0.1236, 0.1721], ["Al", 0.4028, 0.0364, 0.3798], ["O", 0.4092, 0.3267, 0.7077], ["Al", 0.7958, 0.9545, 0.2369], ["Al", 0.2985, 0.423, 0.7683], ["O", 0.9091, 0.0044, 0.1259], ["O", 0.4671, 0.7405, 0.8199], ["O", 0.5511, 0.0178, 0.8149], ["O", 0.7005, 0.2634, 0.8575], ["Al", 0.6088, 0.8842, 0.4168], ["O", 0.3613, 0.7028, 0.0266], ["O", 0.287, 0.5863, 0.7621], ["Al", 0.0558, 0.0244, 0.1835], ["Al", 0.1712, 0.0898, 0.4194], ["O", 0.3886, 0.7243, 0.5637], ["O", 0.8064, 0.5791, 0.5859], ["O", 0.6293, 0.1001, 0.0208], ["O", 0.7251, 0.5037, 0.3269], ["Al", 0.3994, 0.4136, 0.0171], ["Al", 0.6579, 0.6379, 0.2661], ["O", 0.8377, 0.823, 0.9676], ["O", 0.4588, 0.8851, 0.378], ["O", 0.7004, 0.811, 0.762], ["O", 0.0606, 0.9724, 0.5552], ["O", 0.8637, 0.8459, 0.5539], ["Al", 0.3932, 0.6419, 0.1908], ["O", 0.2854, 0.3814, 0.9223], ["O", 0.1382, 0.3781, 0.296], ["Al", 0.8344, 0.5412, 0.4303], ["O", 0.521, 0.478, 0.5353], ["Al", 0.7466, 0.9169, 0.6446], ["O", 0.0002, 0.1661, 0.742], ["O", 0.3103, 0.7765, 0.2363], ["Al", 0.8605, 0.4155, 0.0505], ["O", 0.8979, 0.3944, 0.4159], ["O", 0.2828, 0.8834, 0.921], ["O", 0.7774, 0.7, 0.1813], ["Al", 0.6167, 0.1581, 0.3478], ["O", 0.7172, 0.2468, 0.4333], ["Al", 0.8044, 0.7096, 0.8463], ["O", 0.2825, 0.1038, 0.3039], ["O", 0.4096, 0.6134, 0.3488], ["Al", 0.7814, 0.3409, 0.3171], ["O", 0.6954, 0.0092, 0.3555], ["Al", 0.7896, 0.4669, 0.7024], ["O", 0.8785, 0.0973, 0.5107], ["O", 0.2242, 0.0497, 0.7183], ["O", 0.5497, 0.6545, 0.152], ["O", 0.0706, 0.6132, 0.6209], ["O", 0.3139, 0.2643, 0.121], ["O", 0.752, 0.0692, 0.6983], ["O", 0.6085, 0.2314, 0.634], ["Al", 0.9066, 0.969, 0.968], ["Al", 0.5451, 0.3747, 0.6479], ["Al", 0.2336, 0.6604, 0.6083], ["Al", 0.2993, 0.7207, 0.8702], ["O", 0.1143, 0.2041, 0.5213], ["Al", 0.7561, 0.1952, 0.5793], ["O", 0.9516, 0.6433, 0.4155], ["O", 0.1911, 0.8066, 0.7102], ["Al", 0.3493, 0.7621, 0.4021], ["O", 0.3786, 0.3552, 0.3582], ["O", 0.2678, 0.5145, 0.5305], ["O", 0.6113, 0.9049, 0.5723], ["Al", 0.9372, 0.6966, 0.5861], ["Al", 0.8647, 0.2312, 0.8219], ["O", 0.5662, 0.8478, 0.9973], ["O", 0.4997, 0.1257, 0.4558], ["Al", 0.521, 0.6704, 0.9777], ["O", 0.5154, 0.3066, 0.0061], ["O", 0.6808, 0.6624, 0.946]]}, "run_times": ["r²SCAN and HSE06 on the channel in our DFT code, 2 runs (3 to 12 atoms): 8 to 30 s each on 16 vCPUs (AMD EPYC, Intel Xeon).", "melt and quench of the film with PET-MAD, 16 runs (142 atoms): 2,081 to 4,354 s each on 4 vCPUs (AMD EPYC).", "relaxation of the sheet on the film with PET-MAD and D3, 16 runs (178 atoms): 449 to 817 s each on 4 vCPUs (AMD EPYC).", "r²SCAN+rVV10 relaxation of the stack in our DFT code, 16 runs (178 atoms): 58 to 168 s each on 16 vCPUs (AMD EPYC, Intel Xeon).", "melt, quench and vibrations of the glass with PET-MAD, on its energy's gradient, 6 runs (120 atoms): 4,517 to 4,738 s each on 4 vCPUs (AMD EPYC).", "r²SCAN relaxation of the glass in our DFT code, 6 runs (120 atoms): 116 to 325 s each on 16 vCPUs (AMD EPYC, Intel Xeon).", "levels of the glass in our DFT code, once with HSE06 and twice with dielectric-dependent PBE0, 6 runs (120 atoms): 191 to 395 s each on 16 vCPUs (AMD EPYC, Intel Xeon)."]}